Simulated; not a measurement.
{"formula": "KMnVTe3", "space_group": "P2_1/m", "property": "refractive index and optical absorption", "method": {"name": "r²SCAN+rVV10 by independent particles, moved to HSE06's gap, without excitons, local fields, phonons or spin–orbit coupling", "program": "dft", "known_error": "We have no test on magnets, and in our tests on 54 other crystals with direct gaps over 1.2 eV, it missed the refractive index measured below the gap by 3% on average."}, "notes": ["In a magnet one shift for all transitions is crude, and those within an ion's own shell, which colour many such crystals, are missing. If p, d or f levels of Te form a band edge, spin–orbit coupling mixes them, which can brighten a weak or forbidden transition, though not one that parity forbids, and can shrink the spread between polarisations.", "HSE06 can open a false gap in a magnetic chalcogenide, pnictide or intermetallic compound of V, Cr, Fe, Co or Ni that is really a metal, or make a real gap far too wide: in one of our tests three times the measured one.", "The onsets share the error of HSE06's gap. In our tests on 44 magnetic insulators of 3d metals, HSE06 missed the measured gap, mostly an edge of absorption, by 0.7 eV on average, and was usually too wide.", "The remaining notes are on the crystal's structure and ground state.", "r²SCAN+rVV10 can choose the wrong magnetic order, or give one to a crystal that really has none."], "caution": "The crystal's structure or ground state is in some doubt; see the notes after the results.", "structure": {"cell": {"a": 9.042, "b": 4.166, "c": 10.805, "beta": 119.26}, "sites": [["K", "2e", 0.0457, 0.25, 0.2482], ["Mn", "2e", 0.5255, 0.25, 0.6065], ["V", "2e", 0.4732, 0.25, 0.122], ["Te", "2e", 0.3039, 0.25, 0.841], ["Te", "2e", 0.6883, 0.25, 0.4514], ["Te", "2e", 0.7429, 0.25, 0.8796]], "relaxed_in": "r²SCAN+rVV10", "starting_structure": "a calculated one from the Alexandria database"}, "values": {"refractive_index_at_long_wavelengths": 3.28, "electronic_permittivity": 10.8, "refractive_index_at_589_nm": 2.99, "refractive_index_at_589_nm_by_polarisation": {"along b": 2.87, "at 54° from a": 2.97, "at 24° from c": 3.18}, "birefringence_at_long_wavelengths": 0.928, "birefringence_at_589_nm": 0.308, "abbe_number": null, "onset_of_direct_absorption_at_1_per_μm_eV": 0.57, "onset_above_band_gap_eV": 0.27, "onset_of_direct_absorption_at_10_per_μm_eV": 1.07, "direct_absorption_at_589_nm_per_μm": 18, "efficiency_of_an_ideal_solar_cell_0.5_μm_thick_by_direct_absorption_percent": 4.3}, "ground_state": {"method": "r²SCAN+rVV10", "program": "dft", "energy_above_hull_meV_per_atom": 37, "magnetic_order": "antiferromagnetic"}, "notes_on_the_results": {"notes": ["Every transition is moved up by 0.05 eV, which makes the least direct gap 0.29 eV, as in HSE06. That is also its band gap.", "The transition across r²SCAN+rVV10's least direct gap is weak: its Kane energy 2|p|²/m is 0.03 eV, as a mean over polarisations. The first transition at that point whose mean Kane energy is 1 eV or more lies 1.81 eV higher.", "Some polarisation reaches 1 per μm at 0.55 eV, and at 0.76 eV all of them do, a spread of 0.21 eV. The first polarisation lies along c and the last perpendicular to the bc plane, 89° apart.", "Up to 7 eV, the mean ε₂, smoothed by 0.1 eV, has peaks of 6.1 at 1.1 eV, 7.7 at 3.3 eV and 6.6 at 6.0 eV.", "Light of 589 nm lies above the direct gap, so the index there is the real part of a complex one, which we haven't tested and which can change fast with the wavelength. The mean index doesn't rise from 656 nm to 486, where it is 3.05 and 2.94, so it has no Abbe number.", "Sunlight (AM1.5G) offers 69.0 mA/cm² above the band gap of 0.29 eV, of which a film 500 nm thick on a mirror, with no reflection at its front, absorbs 63.4. With only the radiative loss of a perfect absorber with that gap, a film's efficiency would be 4.3%.", "The remaining notes are on the crystal's structure and ground state.", "The crystal's relaxation moved far from the starting structure.", "The ground state's band edges weren't searched for again with spin–orbit coupling, so its gap with that may be too wide.", "Calculated moments can open a gap as narrow as this crystal's in one that is really a metal, as r²SCAN's do in TaSe₂, though a real gap may also be wider."]}, "run_times": {"this_property": ["HSE06 single point with band energies, 4 runs (24 atoms, 15 k-points, spin-polarised): from 62 s to 78 s (both of those: bands at 8 k-points) on 32 vCPUs, summing to 4.8 min.", "PBEsol+U single point (24 atoms, 6 k-points, spin-polarised): 2.8 min on 16 vCPUs (AMD EPYC).", "PBEsol+U search for the lowest filling of the orbitals (24 atoms, 6 k-points, spin-polarised, light settings): 5.3 min on 4 vCPUs (AMD EPYC).", "PBEsol+U single point (24 atoms, 6 k-points, spin-polarised): 9 s on 4 vCPUs (AMD EPYC).", "r²SCAN+rVV10 single point with independent-particle optics (24 atoms, 60 k-points, 30-point k-mesh for the optics, 335 bands, k·p interpolation between the k-points, spin-polarised): 3.8 min on 16 vCPUs (Intel Xeon).", "r²SCAN+rVV10 single point with independent-particle optics (24 atoms, 60 k-points, 1 k-point for the optics, 71 empty bands, spin-polarised): 62 s on 16 vCPUs (AMD EPYC).", "Together these used 5.0 vCPU-hours."]}}